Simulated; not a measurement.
{"formula": "FeSO3", "space_group": "Pnma", "property": "Bader charges", "method": {"name": "r²SCAN+U (U = 2.5 eV on Fe), with Bader's analysis of the density", "program": "our DFT code", "known_error": "In our tests on over 100 crystals, our DFT code's and VASP's mean charges of an element differed by 0.01 e in the median, and by about 0.3 e at most, in perchlorates, where our DFT code's match a calculation with all the electrons."}, "notes": ["A Bader charge is not an oxidation state: in a salt it's usually smaller, and in an alloy it also counts how the atoms share the space.", "Our own script averages the atoms' charges, and gives any maximum of the density on a bond between two like atoms of a non-metal or metalloid to those atoms.", "The remaining notes are on the crystal's structure and ground state.", "In our tests on oxides, the gap in r²SCAN with a U missed measured ones by 0.5 eV on average, and was about as often too wide as too narrow.", "r²SCAN+U can choose the wrong magnetic order, or give one to a crystal that really has none."], "caution": "The crystal's structure or ground state is in some doubt; see the notes after the results.", "values": {"mean_charges_e": {"Fe": 1.53, "S": 2.6, "O": -1.38}, "mean_basin_volumes_Å3": {"Fe": 10.0, "S": 9.5, "O": 12.4}}, "structure": {"cell": {"a": 6.104, "b": 7.612, "c": 4.868}, "sites": [["Fe", "4a", 0, 0, 0], ["S", "4c", 0.0568, 0.25, 0.4815], ["O", "4c", 0.0813, 0.25, 0.7983], ["O", "8d", 0.1897, 0.0883, 0.3837]], "relaxed_in": "r²SCAN+U (U = 2.5 eV on Fe)", "starting_structure": "a calculated one from the Open Quantum Materials Database"}, "ground_state": {"method": "r²SCAN+U", "program": "our DFT code", "energy_above_hull_meV_per_atom": 105, "magnetic_order": "antiferromagnetic"}, "notes_on_the_results": {"notes": ["The remaining notes are on the crystal's structure and ground state.", "Another structure of this formula, a measured one (COD 2106264) in space group R-3, lies 20 meV per atom below the crystal."]}, "run_times": {"this_property": ["Our DFT code, r²SCAN+U single point with Bader charges (20 atoms, 160 k-points, spin-polarised): 35 s on 16 vCPUs (AMD EPYC)."]}}